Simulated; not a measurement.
{"formula": "HfS2", "space_group": "P6_3/mmc", "property": "point defect", "of": {"defect": "Cl on S's site"}, "method": {"name": "HSE06 supercell at one k-point, with the atoms held where r²SCAN+rVV10 left them after a search in PBEsol, and corrected for its size", "program": "VASP 6.6.1, with our DFT code for the band gap and the permittivities, and pydefect 0.10.1 for the correction", "known_error": "Twenty donors' levels were 0.13 eV from measured ones on average, but the eight deeper than 0.1 eV were 0.3 off and the worst 1.2."}, "notes": ["Charges from +1 to −1 were calculated, in a supercell of 54 atoms whose images lie 10.9 Å apart. There, at one mean-value k-point, away from Γ, VASP relaxed nine defect structures with PBEsol, and then, with r²SCAN+rVV10, the best at each charge that the defect held. A relaxation stops, often at its first step in the second functional, once it is predicted to gain under 4 meV more in the first or 8 meV in the second, and that gain is counted. One that runs out of steps may have up to 50 meV left. The size correction (after Kumagai and Oba) uses a static permittivity of 4 to 32 by axis.", "Only the nearest neighbours are listed, so longer bonds may be left out.", "The remaining notes are on the crystal's structure and ground state.", "The gap in r²SCAN+rVV10 is typically 20 to 30% too narrow, by our tests."], "caution": "Some of these results are doubtful; see the notes after them.", "values": {"host_band_gap_eV": 1.88, "stable_charges": [1, 0], "transition_levels": [{"charges": "+1/0", "above_valence_band_eV": null, "below_conduction_band_eV": null}]}, "structure": {"cell": {"a": 3.63, "c": 12.9}, "sites": [["Hf", "2a", 0, 0, 0], ["S", "4f", "1/3", "2/3", 0.1114]], "relaxed_in": "r²SCAN+rVV10", "starting_structure": "a calculated one from the Alexandria database"}, "ground_state": {"method": "r²SCAN+rVV10", "program": "our DFT code", "energy_above_hull_meV_per_atom": 26, "magnetic_order": "none"}, "notes_on_the_results": {"notes": ["VASP then ran HSE06 on two of the defect's structures and on the perfect cell, with the atoms held. Those are the states that were stable in r²SCAN or might become so, and the hybrid hasn't tested any other charge. The valence-band top is the perfect cell's highest level, moved by r²SCAN's step from its k-point to the true top, and the gap of 1.9 eV is HSE06's by our DFT code. These values leave out spin–orbit coupling, which narrows the ground state's gap by 0.03 eV.", "A carrier is widely spread in the hybrid. In so small a cell its exchange with itself and the size correction then make its level too deep, so that isn't settled.", "As the Fermi level rises through the gap, the defect's charge goes from +1 to 0. (+1/0) isn't settled, and came out 1.81 eV above the valence-band top and 0.07 eV below the conduction-band bottom. No negative state was found to be stable in the gap.", "Counting from the valence-band top, the study from r²SCAN+rVV10's energies, in the same gap, has (+1/0) shallow, about 0.026 eV from the conduction-band bottom by a hydrogen-like model.", "At a charge of +1, it has 3 Hf at 2.68 Å, where S had 3 Hf at 2.54 Å. At a charge of 0, with one unpaired electron, it has 3 Hf at 2.68 Å, where S had 3 Hf at 2.54 Å.", "At a charge of 0 a carrier has a wide orbital, which in so small a cell gains up to 0.10 eV too much by exchange with itself, so it may be bound that much less.", "At a charge of −1 the extra electrons spread widely from each of the search's usual starting structures that settled in PBEsol, whose conduction band lies too low. So three distorted starting structures were relaxed again at a k-point where that band lies 0.37 eV higher. None gave a settled structure with those electrons localised in the gap. A DX centre isn't ruled out.", "The remaining notes are on the crystal's structure and ground state.", "The crystal lies 26 meV per atom above another structure of this formula, in space group P-3m1."]}, "run_times": {"this_property": ["Our DFT code, r²SCAN single point, 2 runs (6 atoms): 3 s (98 k-points) and 3 s (300 k-points) on 4 vCPUs (AMD EPYC).", "Our DFT code, r²SCAN single point with band energies, 3 runs (6 atoms): from 4 s (98 k-points, bands at 35 k-points) to 8 s (192 k-points, bands at 4 k-points) on 4 vCPUs (AMD EPYC), summing to 17 s.", "Our DFT code, HSE06 single point with band energies (6 atoms, 192 k-points, bands at 1 k-point): 39 s on 16 vCPUs (AMD EPYC).", "Our DFT code, r²SCAN DFPT Γ-point phonons, permittivity and Born charges with their ground state (6 atoms, 192 k-points, 576-point k-mesh for the density and further k-points of its own for the field's response): 39 s on 16 vCPUs (AMD EPYC).", "pydefect, finite-size charge corrections, 10 runs: 2 to 3 s each on 4 vCPUs, summing to 23 s.", "Its runs, timed or not, include those on the perfect crystal, and the semilocal search for the defect's structures."]}}